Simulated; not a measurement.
{"formula": "Ba3Ga2Si4", "space_group": "C2/m", "property": "Bader charges", "method": {"name": "r²SCAN, with Bader's analysis of the density", "program": "our DFT code", "known_error": "In our tests on over 100 crystals, our DFT code's and VASP's mean charges of an element differed by 0.01 e in the median, and by about 0.3 e at most, in perchlorates, where our DFT code's match a calculation with all the electrons."}, "notes": ["A Bader charge is not an oxidation state: in a salt it's usually smaller, and in an alloy it also counts how the atoms share the space.", "Our own script averages the atoms' charges, and gives any maximum of the density on a bond between two like atoms of a non-metal or metalloid to those atoms.", "Electrons between the atoms, as in an electride, count as an atom's unless the density has a maximum there."], "values": {"mean_charges_e": {"Ba": 1.14, "Ga": -0.34, "Si": -0.69}, "mean_basin_volumes_Å3": {"Ba": 28.3, "Ga": 23.1, "Si": 25.9}}, "structure": {"cell": {"a": 12.58, "b": 4.211, "c": 8.867, "beta": 89.5}, "sites": [["Ba", "2a", 0, 0, 0], ["Ba", "4i", 0.3339, 0, 0.3298], ["Ga", "4i", 0.392, 0, 0.7233], ["Si", "4i", 0.0609, 0, 0.3964], ["Si", "4i", 0.2814, 0, 0.9504]], "relaxed_in": "r²SCAN", "starting_structure": "a calculated one from the Alexandria database"}, "ground_state": {"method": "r²SCAN", "program": "our DFT code", "energy_above_hull_meV_per_atom": 10, "magnetic_order": "none"}, "run_times": {"this_property": ["Our DFT code, r²SCAN single point with Bader charges (9 atoms, 384 k-points): 11 s on 16 vCPUs (AMD EPYC)."]}}